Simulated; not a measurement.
{"formula": "CsSCN", "space_group": "Pnma", "property": "relaxed structure and ground state", "method": {"name": "SCAN", "program": "VASP 6.6.1", "in_general": "The crystal is relaxed with density functional theory in VASP, a plane-wave PAW code, using SCAN, a meta-GGA functional, with spin. DFT starts from a learned potential's guess (PET-MAD or PET-OMat) where that lies near the starting structure, and from the starting structure too where the guess goes far. A few collinear magnetic orders are tried wherever a moment survives, and the relaxation keeps the starting symmetry unless such an order lowers it. All this is at 0 K, for perfectly ordered crystals, without zero-point energy, spin–orbit coupling, a Hubbard U or long-range dispersion forces. VASP gives the energies, forces and stresses, and our own optimiser moves the atoms and the cell, with the stress corrected for the finite cutoff."}, "values": {"volume_Å3_per_atom": 26.25, "density_g_per_cm3": 3.02, "formation_energy_eV_per_atom": -0.56, "band_gap_eV": 4.76, "least_direct_gap_eV": 4.76, "magnetic_order": "none"}, "structure": {"cell": {"a": 8.01, "b": 6.265, "c": 8.369}, "sites": [["Cs", "4c", 0.176, 0.25, 0.1084], ["C", "4c", 0.1727, 0.25, 0.5603], ["N", "4c", 0.2863, 0.25, 0.471], ["S", "4c", 0.0192, 0.25, 0.6879]], "relaxed_in": "SCAN", "starting_structure": "a calculated one from the Materials Project", "before_relaxation": {"space_group": "Pnma", "cell": {"a": 8.129, "b": 6.44, "c": 8.51}, "sites": [["Cs", "4c", 0.1805, 0.25, 0.1048], ["C", "4c", 0.1735, 0.25, 0.5589], ["N", "4c", 0.285, 0.25, 0.4678], ["S", "4c", 0.0241, 0.25, 0.6874]]}}, "notes_on_the_results": {"notes": ["Relaxed CsSCN: space group Pnma, 16 atoms in the primitive cell, 26.25 Å³ per atom, 3.02 g/cm³", "Neighbours: Cs has 4 N (1 at 3.16, 1 at 3.19 and 2 at 3.35 Å), 3 C (2 at 3.38 and 1 at 3.78 Å) and 4 S (1 at 3.70, 1 at 3.74 and 2 at 3.89 Å) [2 more S at 4.03 Å]. C has 1 N at 1.18 Å, 1 S at 1.63 Å (N–C–S 178°) and 2 Cs at 3.38 Å. N has 1 C at 1.18 Å and 4 Cs (1 at 3.16, 1 at 3.19 and 2 at 3.35 Å). S has 1 C at 1.63 Å and 4 Cs (1 at 3.70, 1 at 3.74 and 2 at 3.89 Å).", "Formation energy: −0.560 eV per atom, from bcc Cs (space group Im-3m), graphite (space group P6_3/mmc), N₂ molecules and orthorhombic S₈ (space group Fddd).", "Magnetism: no moments survive from a start with parallel spins.", "Band gap (SCAN): 4.76 eV, direct, at a point near k = (0, 0.25, 0.5). The valence bands are as high at the zone-boundary point k = (0, 0, 0.5), to within 0.01 eV. Here k is in the reciprocal axes of the conventional cell."]}, "run_times": {"this_calculation": ["VASP, SCAN single point (16 atoms, 3×3×3 k-mesh, spin-polarised, light settings): 6.1 min on 4 vCPUs (Intel Xeon).", "VASP, SCAN single point (16 atoms, 48 k-points): 2.2 min on 16 vCPUs (AMD EPYC).", "The learned potential PET-OMat, finite-difference Hessian to precondition DFT's relaxation (16 atoms): 10 s on 4 vCPUs (Intel Xeon).", "VASP, SCAN relaxation (16 atoms, 3×3×3 k-mesh, 7 steps): 12 min on 16 vCPUs (Intel Xeon).", "VASP, SCAN single point with band energies (16 atoms, 24 k-points, bands at 100 k-points): 9.6 min on 16 vCPUs (AMD EPYC).", "Together these used 6.8 vCPU-hours."]}}